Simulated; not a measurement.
{"formula": "Cs2Pb2TeS2", "space_group": "C2/m", "property": "effective masses", "method": {"name": "r²SCAN+rVV10 without spin–orbit coupling or phonons, as the bare bands' conductivity masses, averaged over each edge's carriers at 300 K", "program": "The DFT code and BoltzTraP2 26.3.1", "known_error": "Without spin–orbit coupling, masses in compounds of Tl, Pb, Bi, Po or At can be far off, and in our tests on two lead chalcogenides were about four times the measured ones or more."}, "notes": ["A carrier's mass is the harmonic mean over directions.", "The distance to the next band is the least at one k-point, among the states within 0.1 eV of the edge.", "Spin–orbit coupling on its heavy atoms can change the masses markedly.", "Coordinates of k are in the reciprocal axes of the conventional cell.", "The remaining notes are on the crystal's structure and ground state.", "Without spin–orbit coupling, the gap in r²SCAN+rVV10 of a compound of Pb, Bi or Po can be far wider than the real one, as it is in PbTe and Bi₂Te₃.", "With spin–orbit coupling a gap in r²SCAN+rVV10 is usually too narrow, so it needn't be nearer the real one than the gap without."], "values": {"electron_mass_mₑ": 0.51, "electron_masses_by_direction_mₑ": {"at 25° from [101]": 0.37, "along b": 0.44, "at 5° from [10−1]": 1.2}, "electron_density_of_states_mass_mₑ": 0.55, "effective_density_of_conduction_states_at_300_K_per_cm3": 1e+19, "conduction_bottom_at": "zone-boundary point k = (1, 0, 0)", "distance_to_the_next_conduction_band_eV": 0.52, "hole_mass_mₑ": 2.4, "hole_masses_by_direction_mₑ": {"at 18° from the normal to the bc plane": 1.5, "along b": 2.1, "at 18° from c": 11}, "hole_density_of_states_mass_mₑ": 5.6, "effective_density_of_valence_states_at_300_K_per_cm3": 3.3e+20, "valence_top_at": "zone-boundary point k = (0.5, 0.5, 0)", "distance_to_the_next_valence_band_eV": 0.21}, "structure": {"cell": {"a": 15.12, "b": 4.694, "c": 9.334, "beta": 119.41}, "sites": [["Cs", "4i", 0.4545, 0, 0.2667], ["Pb", "4i", 0.2149, 0, 0.3114], ["Te", "2a", 0, 0, 0], ["S", "4i", 0.1529, 0, 0.5312]], "relaxed_in": "r²SCAN+rVV10", "starting_structure": "a calculated one from the Alexandria database"}, "ground_state": {"method": "r²SCAN+rVV10", "program": "dft", "energy_above_hull_meV_per_atom": 96, "magnetic_order": "none"}, "run_times": {"this_property": ["r²SCAN+rVV10 single point with band energies (7 atoms, 36 k-points, bands at 58 k-points): 12 s on 4 vCPUs (Intel Xeon).", "r²SCAN+rVV10 single point with band energies, 5 runs (7 atoms, 36 k-points): from 7 s (bands at 90 k-points) to 17 s (bands at 293 k-points) on 16 vCPUs (Intel Xeon), summing to 67 s.", "BoltzTraP2, band interpolation and Boltzmann transport (7 atoms, 4 bands, 659 irreducible k-points): 30 s on 4 vCPUs (AMD EPYC).", "Together these used 21 vCPU-minutes."]}}